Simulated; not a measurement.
{"formula": "InNbO4", "space_group": "P2/c", "property": "the elastic constants, and the bulk, shear and Young's moduli", "method": {"name": "small strains, starting from the crystal as relaxed in revPBE", "program": "our DFT code", "run_in": "revPBE", "as_run": ["Our DFT code strained the relaxed crystal, in revPBE."], "in_general": "The cell is strained slightly along each independent direction, its atoms are relaxed, and the elastic constants are read from the stresses, in the ground state's own method and magnetic order. The moduli are Hill's means for a dense polycrystal at 0 K. They say how a perfect crystal gives at first, and nothing of when it yields or breaks. Our DFT code, VASP or ABINIT gives the forces and stresses, and our own scripts fit the constants to them. Outside our DFT code they also relax the atoms, and they correct VASP's stress for its cutoff."}, "notes": ["Our DFT code strained the relaxed crystal, in revPBE."], "values": {"bulk_modulus_in_GPa": 152, "shear_modulus_in_GPa": 55, "Young's_modulus_in_GPa": 146}, "structure": {"cell": {"a": 4.922, "b": 5.92, "c": 5.226, "beta": 91.09}, "sites": [["In", "2e", 0, 0.1807, 0.25], ["Nb", "2f", 0.5, 0.6759, 0.25], ["O", "4g", 0.2415, 0.1232, 0.6003], ["O", "4g", 0.2876, 0.3958, 0.0614]], "relaxed_in": "revPBE", "starting_structure": "a measured one from the Crystallography Open Database"}, "notes_on_the_results": {"notes": ["Elastic constants in GPa (atoms relaxed under strains of about 1%, x along a and y in the plane of a and b): C₁₁ = 228, C₁₂ = 118, C₁₃ = 126, C₂₂ = 208, C₂₃ = 98.5, C₃₃ = 255, C₄₄ = 60.7, C₅₅ = 78.2, C₆₆ = 35.4, C₁₅ = 3.2, C₂₅ = −4.1, C₃₅ = 14.9, C₄₆ = −13.1.", "A polycrystal, by Hill's mean: bulk modulus 152 GPa, shear modulus 54.7 GPa, Young's modulus 146 GPa, Poisson's ratio 0.34."]}, "run_times": {"this_calculation": ["Our DFT code, revPBE relaxation in a fixed cell for the elastic constants, 5 runs (12 atoms, 120 k-points): from 6 s (2 steps) to 15 s (6 steps) on 4 vCPUs (AMD EPYC), summing to 54 s.", "Our DFT code, revPBE relaxation in a fixed cell for the elastic constants, 4 runs (12 atoms, 120 k-points): from 8 s to 19 s (both of those: 6 steps) on 16 vCPUs (AMD EPYC), summing to 47 s.", "Together these used 16 vCPU-minutes."]}}